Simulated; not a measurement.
{"formula": "SrClF", "space_group": "P4/nmm", "property": "point defect", "of": {"defect": "interstitial Cl"}, "method": {"name": "r²SCAN supercell at one k-point, searched from several starting structures in PBEsol, relaxed in VASP, given its energies by single points in our DFT code, corrected for its size, and set against HSE06's band edges", "program": "VASP 6.6.1 for the supercells' structures, with our DFT code for their energies, our DFT code for the band edges and the permittivity, and pydefect 0.10.1 for the correction", "known_error": "This sort of defect wasn't checked systematically, but donors' levels deeper than 0.1 eV were 0.4 eV from measured ones on average, and anion vacancies' 0.6 eV; formation energies were 0.5 eV off for Schottky and Frenkel pairs, nearly all in halides, and a like calculation of neutral oxygen vacancies was 0.8 eV off. All those tests but the oxygen vacancies' had VASP's energies for the supercells, and not our DFT code's. The cells weren't relaxed again in our DFT code, which would usually change the energies only slightly. A capture's relaxation and emission peak are more sensitive to that."}, "notes": ["Charges from +1 to −1 were calculated, in a supercell of 48 atoms whose images lie 10.8 Å apart. There, at one mean-value k-point, away from Γ, VASP relaxed twelve defect structures with PBEsol, and then, with r²SCAN, the best at each charge that the defect held. A relaxation stops, often at its first step in the second functional, once it is predicted to gain under 4 meV more in the first or 8 meV in the second, and that gain is counted. One that runs out of steps may have up to 50 meV left. The size correction (after Kumagai and Oba) uses a static permittivity of 8.1.", "The remaining notes are on the crystal's structure and ground state.", "The gap of a halide in r²SCAN is typically 25 to 35% too narrow, by our tests."], "structure": {"origin_choice": 2, "cell": {"a": 4.124, "c": 6.98}, "sites": [["Sr", "2c", 0.25, 0.25, 0.2002], ["Cl", "2c", 0.25, 0.25, 0.6453], ["F", "2a", 0.75, 0.25, 0]], "relaxed_in": "r²SCAN", "starting_structure": "a measured one from the Crystallography Open Database"}, "values": {"host_band_gap_eV": 7.37, "stable_charges": [1, -1], "further_charges_may_be_stable": true, "transition_levels": [{"charges": "+1/-1", "above_valence_band_eV": 2.54, "below_conduction_band_eV": 4.83}], "formation_energy_with_fermi_level_at_valence_band_top_eV": {"+1": 1.34, "0": 3.98, "-1": 6.42}, "formation_energy_with_fermi_level_in_mid_gap_eV": 2.74, "growth_for_these_energies": {"favours_the_defect": "most", "chemical_potentials_from_elements_at_0_K_eV": {"Cl": -1.2}, "in_equilibrium_with": ["Cl₂ gas at 1000 K and 1 bar"]}, "opposite_growth": {"chemical_potentials_from_elements_at_0_K_eV": {"Cl": -4.47}, "in_equilibrium_with": ["elemental Sr", "solid SrF₂ from the Materials Project"], "adds_to_formation_energy_eV": 3.27}, "capture_of_a_carrier": {"charge_before": 0, "captures": "electron", "zero_phonon_line_eV": 4.92, "relaxation_energy_eV": 2.58, "mean_phonon_energy_meV": 26, "huang_rhys_factor": 99.4, "classical_barrier_to_nonradiative_capture_eV": 0.53, "emission_peak_if_radiative_eV": 2.33, "emission_width_at_300_K_eV": 0.9}}, "ground_state": {"method": "r²SCAN", "program": "our DFT code", "energy_above_hull_meV_per_atom": 0, "magnetic_order": "none"}, "notes_on_the_results": {"notes": ["Aligned by the mean electrostatic potential, HSE06's valence-band top lies 0.60 eV below r²SCAN's, and its conduction-band bottom 0.26 eV above r²SCAN's, whose gap is 6.51 eV with the supercell's settings. Unless it is said below, a deep level stays put while those edges move, so its depth changes by that edge's shift.", "The formation energies and levels are from single points in our DFT code with r²SCAN, at the same k-point, on the structures that VASP relaxed: the perfect cell's and the defect's at charges of +1, 0 and −1. The elements' energies are our DFT code's too, as the chemical potentials are. The structures, the spins, the orbitals that decide which states count and the relaxation that follows a capture are VASP's. So are r²SCAN's own gap and band edges above.", "The level (+1/−1) takes more than one electron at once, but there the charge 0 lies 0.09 eV higher, so near that a negative U isn't shown.", "At a charge of −1, it has 4 Cl at 2.86 Å, 4 Sr at 2.87 Å and 2 F at 3.37 Å. At a charge of +1, it has 2 Cl at 2.20 Å.", "From its element at 0 K, whatever else that would form, it costs 1.20 eV less.", "At a charge of 0 the defect can capture an electron from the conduction-band bottom, which frees 4.92 eV. The atoms then move, by 13.4 amu^½ Å in mass-weighted distance, and give 2.58 eV to phonons, so the emission peaks at 2.33 eV. Of that relaxation, 0.50 eV is the correction for the cell's size, mostly for the ions' polarisation beyond it. The motion and its forces are only those within the cell. By the forces that set off that motion, the phonons' mean energy is 26 meV, and so the Huang–Rhys factor is 99. That makes the band 0.61 eV wide at half its height in the cold, and 0.90 eV at 300 K. The two states' parabolas cross 0.53 eV up, which is the classical barrier to capture without light. Any error in HSE06's gap passes into these energies. This capture is at the level (0/−1), 2.45 eV above the valence-band top and 4.92 eV below the conduction-band bottom. That isn't among the levels above, since the state at a charge of 0 misses being stable by 0.09 eV where it comes nearest. In that state, with one unpaired electron and 95% of the atoms' spin on three Cl, it has 2 Cl at 2.47 Å and 2 Sr at 2.82 Å. Stiff modes rule the phonons' mean energy, so the Huang–Rhys factor is a lower bound. In our tests in GaN, this method's emission peaks were 0.15 to 0.9 eV too low.", "Cl₂ and F₂ are taken as no richer than at 1000 K and 1 bar, and all else is at 0 K. With the Fermi level less than 0.94 eV below the conduction-band bottom its energy is below zero, so it would form until it had pushed the Fermi level back.", "Each charge's spin was chosen at a k-point that splits degenerate levels, and in PBEsol unless another came close there, so a higher one may be the true one. Only its likeliest places were calculated, so a lower one may have been missed. Only the nearest neighbours are listed, so longer bonds may be left out. HSE06 often makes so wide a gap too narrow, by a few tenths of an eV or, in the widest, by over 2 eV, so levels may lie further from one edge or both than is given, and one just inside the true gap may be missed. The edges' error also passes into the formation energies of charged states, and of those with a shallow or localised carrier."]}, "run_times": {"this_property": ["Our DFT code, r²SCAN single point (6 atoms, 72 k-points): 8 s on 4 vCPUs (Intel Xeon).", "Our DFT code, HSE06 single point (6 atoms, 75 k-points): 8 s on 16 vCPUs (Intel Xeon).", "Our DFT code, r²SCAN single point with band energies (6 atoms, 245 k-points, bands at 4 k-points): 9 s on 4 vCPUs (Intel Xeon).", "Our DFT code, r²SCAN DFPT Γ-point phonons, permittivity and Born charges with their ground state (6 atoms, 72 k-points, further k-points of its own for the field's response): 15 s on 4 vCPUs (AMD EPYC).", "pydefect, finite-size charge corrections, 14 runs: 2 to 3 s each on 4 vCPUs (AMD EPYC), summing to 31 s.", "Our DFT code, r²SCAN single point, 4 runs (1 k-point): from 10 s (49 atoms, charged cell) to 22 s (49 atoms, spin-polarised) on 4 vCPUs (Intel Xeon), summing to 64 s.", "Its runs, timed or not, include those on the perfect crystal, and any on an element, but not those behind its hull of competing phases."]}}